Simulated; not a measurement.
{"formula": "BaEuAg2Se2F2", "space_group": "P4mm", "property": "plasma frequency and Fermi velocity", "method": {"name": "r²SCAN", "program": "The DFT code and BoltzTraP2 26.3.1", "known_error": "In our tests on 28 metals, its plasma frequencies missed the measured ones by 13% in the median and were mostly too high, most of all in the magnets Fe and FeSn, at 1.7 and 2.6 times the measured."}, "notes": ["BoltzTraP2 interpolated the bands from 312 irreducible k-points. The sums over the Fermi surface are at 300 K, without spin–orbit coupling. The plasma frequency is Drude's, unscreened. All electrons are taken to have one mean free path λ, which isn't calculated. Correlations that make electrons heavier are left out.", "r²SCAN puts europium's filled 4f states too high, so the real crystal may be a semiconductor, with no Fermi surface.", "These are the figures of the magnetic order that is given, and can change much with that order.", "The remaining notes are on the crystal's structure and ground state.", "r²SCAN can make the volume of a compound of divalent Eu 5% too small.", "r²SCAN can choose the wrong magnetic order in a metal."], "caution": "Some of these results are doubtful; see the notes after them.", "structure": {"cell": {"a": 4.233, "c": 9.423}, "sites": [["Ag", "2c", 0.5, 0, 0], ["Ba", "1a", 0, 0, 0.3541], ["Eu", "1b", 0.5, 0.5, 0.6656], ["Se", "1a", 0, 0, 0.8103], ["Se", "1b", 0.5, 0.5, 0.1925], ["F", "2c", 0.5, 0, 0.5225]], "relaxed_in": "r²SCAN", "starting_structure": "a calculated one from the Open Quantum Materials Database"}, "values": {"plasma_frequency_eV": 0.59, "rms_fermi_velocity_1e5_m_per_s": 1.53, "resistivity_times_mean_free_path_1e-16_ohm_m2": 449, "lowest_plasma_frequency_eV": 0.52, "highest_plasma_frequency_eV": 0.63, "resistivity_times_mean_free_path_along_best_axis_1e-16_ohm_m2": 388, "resistivity_times_mean_free_path_along_worst_axis_1e-16_ohm_m2": 650, "spin_polarisation_of_current_percent": 26}, "ground_state": {"method": "r²SCAN", "program": "dft", "energy_above_hull_meV_per_atom": 20, "magnetic_order": "ferromagnetic", "kind_of_order_is_decided_in_this_method": false}, "notes_on_the_results": {"notes": ["The plasma frequency is 0.63 eV in the ab plane and 0.52 along c, with a root mean square of 0.59.", "The resistivity times λ is 388 × 10⁻¹⁶ Ω m² in the ab plane and 650 along c, with a harmonic mean of 449.", "The mean plasma frequency is 0.47 eV for the majority spin and 0.36 eV for the minority spin, which add in squares. In these sums the two spins have 0.11 and 0.01 states per eV and atom, with root-mean-square velocities of 1.25 and 3.77 × 10⁵ m/s. With one relaxation time, the current's spin polarisation is 26%, in favour of the majority spin.", "In this method it has few carriers, whose number rests on a slight overlap of the bands, so these figures are only rough.", "The remaining notes are on the crystal's structure and ground state.", "The magnetic order is undecided, since the lowest states are too close to rank with confidence.", "r²SCAN puts europium's filled 4f states too high, which often closes a gap, and then makes its magnetic order unreliable. In that functional the crystal's electrons nearly fill whole bands, so the real one may well be a semiconductor."]}, "run_times": {"this_property": ["r²SCAN single point with band energies, 5 runs (8 atoms, 576 k-points, spin-polarised): from 44 s (bands at 56 k-points) to 5.4 min (bands at 312 k-points) on 16 vCPUs (Intel Xeon), summing to 11 min.", "BoltzTraP2, band interpolation and Boltzmann transport, 3 runs (8 atoms, 9 bands): from 4 s (56 irreducible k-points) to 5 s (126 irreducible k-points) on 4 vCPUs (AMD EPYC), summing to 13 s.", "Together these used 2.8 vCPU-hours."]}}